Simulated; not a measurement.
{"formula": "EuCrTeO6", "space_group": "P-31c", "property": "magnetic ordering temperature, exchange couplings and magnons", "method": {"name": "r²SCAN+U (U = 5.4 eV on Eu) linear response, with a classical Monte Carlo", "program": "The DFT code and UppASD 6.0.2", "known_error": "Our tests had too few crystals with such spins to give its error."}, "notes": ["These values belong to the calculated collinear order, which may well not be the real one, and another order would have others.", "The spins are turned slightly, with all the electrons free to relax, and the energy is mapped on E = −Σ J e·e over pairs of unit vectors, so a positive J favours parallel spins.", "The response is on a k-mesh of 147 points, with 192 empty bands and a smearing of 0.05 eV.", "The Curie–Weiss temperature is much rougher than an ordering temperature, and can have the wrong sign where couplings compete.", "With a U the couplings and magnons may still be too strong. Classical spins order too low, which can hide that in the temperature.", "The values leave out spin–orbit coupling.", "The remaining notes are on the crystal's structure and ground state.", "r²SCAN puts Eu's filled 4f levels too high, which narrows the gap of a compound of divalent Eu or closes it, and its volume can be 5% too small. It also binds trivalent Eu too weakly, by about 0.6 eV for each Eu atom beyond its usual error, in our test against measurement.", "Beside the open 4f shell of trivalent Ce, Eu or Yb, the gap in r²SCAN usually opens at the 4f levels, and was 4 to 8 times too narrow in our tests on five oxides.", "r²SCAN can choose the wrong magnetic order, or give one to a crystal that really has none."], "caution": "Some of these results are doubtful; see the notes after them.", "values": {"curie_temperature_K": null}, "structure": {"cell": {"a": 5.128, "c": 10.121}, "sites": [["Eu", "2b", 0, 0, 0], ["Cr", "2c", "1/3", "2/3", 0.25], ["Te", "2d", "2/3", "1/3", 0.25], ["O", "12i", 0.0053, 0.3721, 0.6438]], "relaxed_in": "r²SCAN", "starting_structure": "a calculated one from the Materials Project"}, "ground_state": {"method": "r²SCAN", "program": "dft", "energy_above_hull_meV_per_atom": 0, "magnetic_order": "ferromagnetic", "kind_of_order_is_decided_in_this_method": false}, "notes_on_the_results": {"notes": ["None of the figures below is given as a value, since its Eu has the moment of the trivalent ion, whose real orbital moment cancels its spin, so that the real crystal may lack the model's spins on Eu.", "In this calculation it is an insulator. That is judged on a k-mesh, between whose points so narrow a gap may close. Its spins are Eu 6.07 and Cr 2.92 μB, with what they induce around them.", "The chief couplings in meV, each with the first atom's number of such neighbours: Eu–Cr +4.20 (2 at 3.89 Å), +3.03 (2 at 3.89 Å), +1.71 (2 at 3.89 Å), +0.09 (2 at 6.44 Å), +0.02 (4 at 6.44 Å); Cr–Cr −1.80 (6 at 5.13 Å).", "All of one atom's couplings add up to: Eu +18.2, Cr +8.01 meV. The model fades them out between 7 and 14 Å, and each sum is of the faded ones, though the chief couplings are given whole. Pairs that the crystal's symmetry relates have different couplings in this order, which no Heisenberg model on a rigid lattice would give. The couplings are therefore averaged for all but the magnons, and then add up to: Eu +18.2, Cr +8.01 meV.", "In the model this order is stable against every small turn, so no spiral, canting or other order lies lower.", "In a classical Monte Carlo (UppASD) it orders at 32 K, against 53 K in mean field. The Curie–Weiss temperature is +48 K.", "Magnons, by UppASD's linear spin-wave theory without anisotropy: their band is 18 meV wide, and the stiffness D of ħω = Dq² is 5.1 meV Å², the geometric mean of three principal values that run from 1.3 to 29. That is an exchange stiffness A of 0.16 pJ/m.", "In our tests this response put near neighbours' couplings up to about 4 meV too far in favour of the order that it started from. With couplings as weak as these, that can decide whether the order is stable, and raise its temperature and its magnons' energies and speeds.", "With the same couplings, quantum spins that all had one S would have mean-field and Curie–Weiss temperatures (S + 1)/S times as large as these classical ones. But the model's moments differ in size, and if the real spins do too, no such factor holds.", "The remaining notes are on the crystal's structure and ground state.", "Learned potentials relaxed some other structures of this formula and put them higher, and DFT didn't calculate them, so one may still be lower.", "Its Eu has a moment of about 6 μB, which marks it as trivalent, or nearly so. The real trivalent ion has no moment in its ground state, since its orbital moment, which is left out here, cancels its spin. r²SCAN also puts its one empty majority-spin 4f level at or just above the Fermi level, which closes any real gap or makes it far too narrow.", "The magnetic order is undecided, since the lowest states are too close to rank with confidence.", "A distortion to a lower symmetry strains the crystal by up to 0.3%, which is averaged out in the structure that is given."]}, "run_times": {"this_property": ["r²SCAN+U single point (18 atoms, 75 k-points, spin-polarised, light settings): 10 s on 16 vCPUs (AMD EPYC).", "r²SCAN+U single point with exchange couplings (18 atoms, 147 k-points, spin-polarised): 14 min on 16 vCPUs (AMD EPYC).", "UppASD, classical Heisenberg Monte Carlo temperature scan with the model's ground state and spin waves (4 spins and 408 couplings per cell, supercells of some thousands of spins): 18 s on 16 vCPUs (Intel Xeon).", "Together these used 4.0 vCPU-hours."]}}